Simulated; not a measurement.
{"formula": "C14H12N2O4SZn", "space_group": "P-1", "property": "orbital make-up of the electronic states", "method": {"name": "r²SCAN+rVV10, with Löwdin's projections of the states", "program": "our DFT code", "known_error": "In our tests on 61 crystals, our DFT code and VASP agreed within 0.05 eV on a centre and 1 point on a share nine times in ten, but another choice of orbitals often changes a share by 10 to 60% of itself, and typically moves a centre by 0.1 eV, or by 0.3 for an early metal's d and 0.7 for a metal's p."}, "notes": ["Our DFT code projects the states on free atoms' orbitals, made orthogonal by Löwdin's method, and our own script averages over energy, so counts and shares are approximate.", "A shell's centre is the mean energy of the middle 80% of its filled states, over all its element's atoms, and its marks are the means around their 10% and 90% points. Its count includes its share of the bonds, so a formally empty shell has one too.", "What a shell has below the lowest energy that is counted, as in the 2s bands of N, O and F, is left out, so its count can be short.", "In our tests against measurement (in arXiv:1505.05245 and arXiv:2007.11150), r²SCAN put the d states of Zn and Cd 1.6 to 3.2 eV too high.", "Energies are from the valence-band top, and states are counted down to −12 eV, or −17 for Zn 3d. A shell may have gaps between its marks, so its centre is a mean and needn't be a level. Weight in a distant band can pull a mark far out, and the centre too.", "The shares of the highest filled and the lowest empty state are means over any states that are degenerate with them. Those within 0.3 eV can differ, since a flatter band nearby can outweigh that state.", "The rest of the states lies in shells that aren't named, such as most elements' outer s, or in no orbital, as between the atoms. Most metals' empty p shells aren't projected on, so their neighbours' counts and shares take in part of that weight.", "The remaining notes are on the crystal's structure and ground state.", "In a crystal of molecules, the gap in r²SCAN+rVV10 was typically 35 to 45% narrower than by G₀W₀ in our tests."], "values": {"filled_shells": {"N 2p": {"electrons_per_atom": 3.7, "centre_eV": -4.65, "lower_mark_eV": -9.7, "upper_mark_eV": -1.2}, "H 1s": {"electrons_per_atom": 0.7, "centre_eV": -5.13, "lower_mark_eV": -9.6, "upper_mark_eV": -3.0}, "Zn 3d": {"electrons_per_atom": 9.9, "centre_eV": -4.73, "lower_mark_eV": -6.1, "upper_mark_eV": -2.8}, "C 2p": {"electrons_per_atom": 2.8, "centre_eV": -4.75, "lower_mark_eV": -9.2, "upper_mark_eV": -1.3}, "O 2p": {"electrons_per_atom": 5.0, "centre_eV": -2.76, "lower_mark_eV": -7.0, "upper_mark_eV": -0.3}, "S 3p": {"electrons_per_atom": 1.2, "centre_eV": -5.98, "lower_mark_eV": -7.4, "upper_mark_eV": -3.2}}, "shares_within_0.3_eV_of_the_valence_band_top_percent": {"O 2p": 61, "C 2p": 32, "N 2p": 4, "Zn 3d": 1, "H 1s": 1, "the rest": 1}, "shares_within_0.3_eV_of_the_conduction_band_bottom_percent": {"C 2p": 69, "N 2p": 24, "H 1s": 2, "the rest": 4}, "shares_of_the_highest_filled_state_percent": {"C 2p": 84, "N 2p": 7, "O 2p": 7, "H 1s": 1, "the rest": 1}, "shares_of_the_lowest_empty_state_percent": {"C 2p": 71, "N 2p": 22, "H 1s": 1, "the rest": 4}}, "structure": {"cell": {"a": 8.391, "b": 8.63, "c": 10.336, "alpha": 114.26, "beta": 103.21, "gamma": 97.52}, "sites": [["N", "2i", 0.0334, 0.24, 0.3646], ["N", "2i", 0.2438, 0.4545, 0.312], ["H", "2i", 0.0374, 0.3326, 0.7641], ["H", "2i", 0.1255, 0.0994, 0.8162], ["H", "2i", 0.1675, 0.9202, 0.4543], ["H", "2i", 0.1902, 0.5107, 0.0616], ["H", "2i", 0.2777, 0.9781, 0.822], ["H", "2i", 0.2778, 0.1014, 0.7217], ["H", "2i", 0.2888, 0.5987, 0.866], ["H", "2i", 0.3238, 0.3683, 0.0621], ["H", "2i", 0.4098, 0.5901, 0.1028], ["H", "2i", 0.438, 0.1203, 0.3724], ["H", "2i", 0.4788, 0.7955, 0.8177], ["H", "2i", 0.4791, 0.196, 0.6388], ["Zn", "2i", 0.0717, 0.2203, 0.1739], ["C", "2i", 0.0389, 0.3075, 0.6526], ["C", "2i", 0.0763, 0.834, 0.4699], ["C", "2i", 0.0765, 0.8672, 0.6152], ["C", "2i", 0.1471, 0.3813, 0.484], ["C", "2i", 0.1573, 0.4203, 0.6325], ["C", "2i", 0.1967, 0.0203, 0.7507], ["C", "2i", 0.2583, 0.4961, 0.4561], ["C", "2i", 0.2818, 0.5699, 0.7523], ["C", "2i", 0.3154, 0.5043, 0.1167], ["C", "2i", 0.3372, 0.56, 0.2779], ["C", "2i", 0.375, 0.6471, 0.5765], ["C", "2i", 0.3868, 0.6798, 0.7258], ["C", "2i", 0.451, 0.7175, 0.3923], ["C", "2i", 0.4718, 0.7598, 0.5397], ["O", "2i", 0.0819, 0.7412, 0.9727], ["O", "2i", 0.1906, 0.9175, 0.2412], ["O", "2i", 0.1911, 0.0549, 0.0765], ["O", "2i", 0.3844, 0.8746, 0.0933], ["S", "2i", 0.2178, 0.8967, 0.1012]], "relaxed_in": "r²SCAN+rVV10", "starting_structure": "a measured one from the Crystallography Open Database"}, "ground_state": {"method": "r²SCAN+rVV10", "program": "our DFT code", "energy_above_hull_meV_per_atom": 182, "magnetic_order": "none"}, "notes_on_the_results": {"notes": ["The remaining notes are on the crystal's structure and ground state.", "Its volume ends 7% smaller than in the measured structure from which it began. The calculation leaves out thermal and zero-point expansion."]}, "run_times": {"this_property": ["Our DFT code, r²SCAN+rVV10 single point with density of states (68 atoms, 48 k-points, 392-point k-mesh for the density of states): 8.8 min on 16 vCPUs (Intel Xeon)."]}}